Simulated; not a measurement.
{"formula": "CdInPSe", "space_group": "R3m", "property": "point defect", "of": {"defect": "interstitial H"}, "method": {"name": "r²SCAN+rVV10 supercell at one k-point, searched from several starting structures in PBEsol, corrected for its size, and set against HSE06's band edges", "program": "VASP 6.6.1, with our DFT code for the band edges and the permittivity, and pydefect 0.10.1 for the correction", "known_error": "Hydrogen's levels were 0.07 eV from measured ones on average in eight semiconductors; formation energies were 0.5 eV off for Schottky and Frenkel pairs, nearly all in halides, and a like calculation of neutral oxygen vacancies was 0.8 eV off."}, "notes": ["Charges from +1 to −1 were calculated, in a supercell of 48 atoms whose images lie 11.2 Å apart. There, at one mean-value k-point, away from Γ, VASP relaxed eleven defect structures with PBEsol, and then, with r²SCAN+rVV10, the best at each charge that the defect held. A relaxation stops, often at its first step in the second functional, once it is predicted to gain under 4 meV more in the first or 8 meV in the second, and that gain is counted. One that runs out of steps may have up to 50 meV left. The size correction (after Kumagai and Oba) uses a static permittivity of 11.3 to 11.4 by axis.", "H₂ is taken as no richer than at 1000 K and 1 bar, and all else is at 0 K.", "Only its likeliest places were calculated, so a lower one may have been missed. Only the nearest neighbours are listed, so longer bonds may be left out."], "caution": "The crystal's structure or ground state is in some doubt; see the notes after the results.", "structure": {"cell": {"a": 4.211, "c": 20.953}, "sites": [["Cd", "3a", 0, 0, 0], ["In", "3a", 0, 0, 0.4903], ["P", "3a", 0, 0, 0.1207], ["Se", "3a", 0, 0, 0.6165]], "relaxed_in": "r²SCAN+rVV10", "starting_structure": "a calculated one, made by putting other elements into a structure from the Materials Project or the Crystallography Open Database and relaxing it with the learned potential PET-OMat"}, "values": {"host_band_gap_eV": 1.36, "stable_charges": [1, 0], "transition_levels": [{"charges": "+1/0", "above_valence_band_eV": 1.35, "below_conduction_band_eV": 0.01, "kind": "shallow donor"}], "formation_energy_with_fermi_level_at_valence_band_top_eV": {"+1": 0.63, "0": 1.98, "-1": 3.46}, "formation_energy_with_fermi_level_in_mid_gap_eV": 1.31, "growth_for_these_energies": {"favours_the_defect": "most", "chemical_potentials_from_elements_at_0_K_eV": {"H": -0.71}, "in_equilibrium_with": ["H₂ gas at 1000 K and 1 bar"]}}, "ground_state": {"method": "r²SCAN+rVV10", "program": "our DFT code", "energy_above_hull_meV_per_atom": 18, "magnetic_order": "none"}, "notes_on_the_results": {"notes": ["Aligned by the mean electrostatic potential, HSE06's valence-band top lies 0.24 eV below r²SCAN+rVV10's, and its conduction-band bottom 0.17 eV above r²SCAN+rVV10's, whose gap is 0.96 eV with the supercell's settings. Unless it is said below, a deep level stays put while those edges move, so its depth changes by that edge's shift.", "The level (+1/0) is shallow: no deeper state of its electron was found by a search that began in PBEsol, and a hydrogen-like model with a calculated band mass of 0.098 free-electron masses binds it by roughly 0.01 eV. No negative state was found to be stable in the gap (though the crossing (+1/−1) lies only 0.06 eV inside the conduction band).", "At a charge of +1, it has 1 P at 1.43 Å.", "At a charge of −1 it or the atoms near it can rearrange, but the best such structure that was found misses being stable by 0.12 eV where it comes nearest: it has 2 Cd at 2.06 to 2.11 Å and 1 In at 2.36 Å.", "The remaining notes are on the crystal's structure and ground state.", "At its size, the gap in r²SCAN+rVV10 is typically 20 to 40% too narrow, by our tests, and can be under half the real one."]}, "run_times": {"this_property": ["Our DFT code, r²SCAN single point, 2 runs (4 atoms): 6 s (108 k-points) and 8 s (392 k-points) on 4 vCPUs (AMD EPYC).", "Our DFT code, r²SCAN single point with band energies, 5 runs (4 atoms): from 7 s (242 k-points, bands at 12 k-points) to 17 s (242 k-points, bands at 150 k-points) on 4 vCPUs (AMD EPYC), summing to 50 s.", "Our DFT code, HSE06 single point with band energies (4 atoms, 196 k-points, bands at 1 k-point): 36 s on 16 vCPUs (AMD EPYC).", "Our DFT code, r²SCAN DFPT Γ-point phonons, permittivity and Born charges with their ground state (4 atoms, 242 k-points, 1,323-point k-mesh for the density and further k-points of its own for the field's response): 41 s on 16 vCPUs (AMD EPYC).", "pydefect, finite-size charge corrections, 11 runs: 2 to 3 s each on 4 vCPUs (AMD EPYC), summing to 28 s.", "Its runs, timed or not, include those on the perfect crystal, and any on an element, but not those behind its hull of competing phases."]}}